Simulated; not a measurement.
{"formula": "Rb6AgF12", "space_group": "R-3", "property": "relaxed structure and formation energy", "method": {"name": "r²SCAN", "program": "dft", "known_error": "On oxides and halides in our tests, it missed measured formation enthalpies by 0.07 eV per atom and volumes by 1% on average. Its competing phases and elements may have used any of our builds. Put on one zero, their energies agreed within 0.13 meV per atom in nine of ten, but about one magnetic run in fifty ended in another state."}, "notes": ["The hull is built from a list of measured and predicted phases of these elements, in the same method. Most of those were relaxed by a learned potential and then loosely by DFT, which in a few left the potential's cell as it was.", "In our tests the cohesive energies of 22 transition metals missed by 0.4 eV per atom on average, and a compound carries its elements' errors in proportion.", "A label such as F1 counts that element's sites, in the structure's order.", "The formation energy is relative to bcc Rb, fcc Ag and F₂ molecules.", "r²SCAN can choose the wrong magnetic order, or give one to a crystal that really has none."], "caution": "Some of these results are doubtful; see the notes after them.", "values": {"formation_energy_eV_per_atom": -2.14, "energy_above_hull_meV_per_atom": 65, "cohesive_energy_eV_per_atom": 3.08, "band_gap_eV": 0.51, "gap_is_direct": true, "least_direct_gap_eV": 0.51, "density_g_per_cm3": 3.43, "volume_Å3_per_atom": 21.65, "magnetic_order": "ferrimagnetic", "kind_of_order_is_decided_in_this_method": true, "net_moment_μB_per_formula_unit": 1.0, "dimensions_of_bonding": 3, "is_polar": false, "nearest_neighbours_Å": {"F–F": 1.97, "Ag–F": 2.09, "Rb–F": 2.76}, "neighbours": {"Rb": "7 F at 2.76 to 2.88 Å", "Ag": "6 F at 2.09 Å [AgF₆ octahedron, angles 87 to 93°]", "F1": "1 Ag at 2.09 Å and 3 Rb (2 at 2.76 and 1 at 2.86 Å)", "F2": "1 F at 1.97 Å and 4 Rb at 2.79 to 2.88 Å"}, "shortest_distances_of_other_pairs_Å": {"Rb–Ag": 3.93, "Rb–Rb": 3.93}, "lowest_mixture_of_other_formulas": [{"formula": "Rb2AgF6", "space_group": "C2/m", "share_of_atoms": 0.474, "formation_energy_eV_per_atom": -2.02, "structure_is_from": "OQMD"}, {"formula": "RbF2", "space_group": "I4/mmm", "share_of_atoms": 0.316, "formation_energy_eV_per_atom": -2.038, "structure_is_from": "Alexandria"}, {"formula": "RbF", "space_group": "Fm-3m", "share_of_atoms": 0.21, "formation_energy_eV_per_atom": -2.87, "structure_is_from": "the Materials Project"}], "energy_above_that_mixture_meV_per_atom": 65}, "structure": {"cell": {"a": 11.495, "c": 10.786}, "sites": [["Rb", "18f", 0.0585, 0.4881, 0.3252], ["Ag", "3a", 0, 0, 0], ["F", "18f", 0.0339, 0.167, 0.8946], ["F", "18f", 0.0622, 0.4922, 0.0578]], "relaxed_in": "r²SCAN", "before_relaxation": {"source": "a calculated one from the Alexandria database", "space_group": "R-3", "cell": {"a": 11.689, "c": 11.05}, "sites": [["Rb", "18f", 0.0677, 0.4821, 0.3203], ["Ag", "3a", 0, 0, 0], ["F", "18f", 0.0429, 0.1637, 0.8979], ["F", "18f", 0.0729, 0.4867, 0.0618]]}}, "notes_on_the_results": {"notes": ["DFT reaches this structure both by itself and after a learned potential has taken the relaxation's first steps. No distortion of lower symmetry was looked for, except any that an order of spins or orbitals brings, so the crystal may be unstable against one.", "The band gap is direct, at the zone-boundary point k = (0, 1, 0.5). Both edges of the gap belong to the minority spin. The valence bands are as high at the zone-boundary point k = (0.5, 0.5, 0), to within 0.01 eV. Here k is in the reciprocal axes of the conventional cell.", "Without a U, the gap in r²SCAN of a compound with moments on an open d shell can be several times too narrow."]}, "run_times": {"relaxation_and_ground_state": ["The learned potential PET-MAD, first guess at the structure, which DFT may not use (19 atoms): 8 s on 4 vCPUs (AMD EPYC).", "r²SCAN single point, 3 runs (19 atoms): from 18 s (54 k-points, light settings) to 44 s (3×3×3 k-mesh, spin-polarised) on 4 vCPUs (Intel Xeon), summing to 86 s.", "r²SCAN single point, 10 runs (spin-polarised): from 9 s (19 atoms, 54 k-points, light settings) to 98 s (76 atoms, 16 k-points, light settings) on 16 vCPUs (Intel Xeon), summing to 5.3 min.", "r²SCAN relaxation, 2 runs (19 atoms, spin-polarised): 11 s (54 k-points, 8 steps) and 57 s (100 k-points, 10 steps) on 16 vCPUs.", "r²SCAN single point with band energies, 2 runs (19 atoms, 100 k-points, spin-polarised): 11 s (bands at 51 k-points) and 50 s (bands at 86 k-points) on 16 vCPUs.", "Together these used 2.1 vCPU-hours."]}}